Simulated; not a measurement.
{"formula": "SrGa4", "space_group": "I4/mmm", "property": "surface energy and work function", "of": {"face": "(1 0 1)", "terminations": ["Sr, with Ga at 1.02 Å beneath it as cut", "Ga, with Ga at 0.54 Å and Ga at 1.50 Å beneath it as cut"]}, "method": {"name": "r²SCAN on a slab", "program": "dft", "known_error": "In our r²SCAN tests, work functions were 0.2 eV too low on average and up to 0.7 (37 faces of 16 crystals), and five elements' mean surface energies within 21% of measurement; compounds' are untested."}, "notes": ["The surface stress is rough: in our test on one face of a metal, it went from 0.8 to 1.9 N/m with the mesh and the thickness.", "The cut breaks 31.2 Sr–Ga (3.38 to 3.47 Å) and 15.6 Ga–Ga (2.63 to 3.13 Å) bonds per nm², for the two new faces together.", "The slab's two sides differ, so its energy and stress are their means, and any pair of numbers is in the order of the terminations.", "The slab is bare and stoichiometric. A learned potential (PET-OMat) chose its cut and starting positions, from which r²SCAN relaxed it, with its middle held. A reconstruction may have been missed, and no other thickness was tried."], "structure": {"cell": {"a": 4.432, "c": 10.676}, "sites": [["Sr", "2a", 0, 0, 0], ["Ga", "4d", 0, 0.5, 0.25], ["Ga", "4e", 0, 0, 0.3823]], "relaxed_in": "r²SCAN", "starting_structure": "a measured one from the Crystallography Open Database", "slab": {"atoms": 20, "thickness_A": 16.4, "surface_cell": {"a": 4.43, "b": 6.19, "gamma": 111.0}}}, "values": {"mean_surface_energy_J_per_m2": 0.87, "work_function_eV": [2.25, 4.48], "mean_tensile_surface_stress_averaged_over_directions_N_per_m": 1.2, "outer_atoms_move_out_from_slab_middle_A": [{"Sr": -0.23}, {"Ga": -0.06}]}, "ground_state": {"method": "r²SCAN", "program": "dft", "energy_above_hull_meV_per_atom": 0, "magnetic_order": "none"}, "notes_on_the_results": {"notes": ["Another cut of this face gives 0.81 J/m²."]}, "run_times": {"this_property": ["The learned potential PET-OMat, first guess at the structure, which DFT may not use (5 atoms): 9 s on 4 vCPUs (AMD EPYC).", "The learned potential PET-OMat, screening and relaxations of candidate slabs, 3 runs (at most 112 atoms): from 36 s (1 face) to 2.8 min (12 faces) on 16 vCPUs, summing to 4.1 min.", "r²SCAN relaxation in a fixed cell, 5 runs (cell with vacuum): from 34 s (30 atoms, 45 k-points, 5 steps) to 60 s (40 atoms, 36 k-points, 5 steps) on 16 vCPUs (AMD EPYC), summing to 3.8 min.", "r²SCAN single point, 7 runs: from 17 s (10 atoms, 1,183 k-points) to 64 s (40 atoms, 65 k-points, cell with vacuum) on 16 vCPUs (AMD EPYC), summing to 4.9 min.", "r²SCAN single point, 3 runs (5 atoms): from 15 s (13×13×13 k-mesh) to 46 s (1,944 k-points) on 4 vCPUs (AMD EPYC), summing to 1.7 min.", "Together these used 3.5 vCPU-hours.", "These runs were for 5 cuts of its faces together."]}}